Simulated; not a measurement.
{"formula": "CsBC3ClF9", "space_group": "P2_13", "property": "vacancy", "of": {"defect": "B vacancy", "charge": 0}, "method": {"name": "r²SCAN supercell, relaxed in a fixed cell", "program": "dft", "known_error": "In 25 pure metals the vacancy's energy was 0.3 eV from the measured one on average and up to 1.1 eV off, and five vacancies other than O's in compounds with a gap were 0.2 to 1.1 eV too low; no alloy or metallic compound was checked, and of magnetic compounds only two oxides, whose O vacancies were 0.3 and 0.9 eV too high."}, "notes": ["It is in a supercell of 120 atoms that repeats every 13.7 Å.", "In the compound the chemical potential of B is at most its element's, and wherever it is lower, the vacancy costs less by as much.", "Only the neutral defect was calculated, though in a crystal with a gap a charged one may cost less.", "The remaining notes are on the crystal's structure and ground state.", "The gap of a halide in r²SCAN is typically 25 to 35% too narrow, by our tests."], "values": {"formation_energy_with_its_atom_put_in_its_element_eV": 3.91, "the_same_with_no_atom_moved_eV": 7.75, "element_as": "α-rhombohedral B (space group R-3m)", "change_of_net_moment_muB": 1.0}, "structure": {"cell": {"a": 9.706}, "sites": [["Cs", "4a", 0.0551, 0.0551, 0.0551], ["B", "4a", 0.508, 0.508, 0.508], ["C", "12b", 0.0097, 0.9289, 0.6473], ["Cl", "4a", 0.6198, 0.6198, 0.6198], ["F", "12b", 0.0131, 0.7418, 0.9497], ["F", "12b", 0.0582, 0.3065, 0.8432], ["F", "12b", 0.0961, 0.1969, 0.3614]], "relaxed_in": "r²SCAN", "starting_structure": "a measured one from the Crystallography Open Database"}, "ground_state": {"method": "r²SCAN", "program": "dft", "energy_above_hull_meV_per_atom": 345, "magnetic_order": "none"}, "notes_on_the_results": {"notes": ["Relaxing moves the nearest atoms: 3 C by 0.06 to 0.76 Å outwards; 1 Cl by 0.35 Å outwards. The distances that shorten by 0.4 Å or more, to under 3.6 Å, are 1 C–C from 2.68 to 1.57 Å, 2 C–F from 2.99 to 2.35 Å, 2 C–F from 3.18 to 2.38 Å, 2 C–F from 3.89 to 2.42 Å, 1 C–F from 3.45 to 2.95 Å, 1 C–F from 3.76 to 3.11 Å and 22 more, which may include new bonds. Further out, 7 F move by 0.7 to 1.3 Å.", "The crystal's gap in r²SCAN is 7.39 eV, and the vacancy leaves 1.0 electrons in it, about 0.9 eV above the valence band, and 6.0 electrons in it, about 1.8 eV above the valence band, and 1.0 empty states in it, about 5.1 eV above the valence band.", "A learned potential (PET-OMat) gave DFT its first guess. It also pushed the atoms around this vacancy to look for other minima, and the lowest that it reached in that way led DFT to the form that counts. Such a search can miss a still lower one. Also relaxed: the same site from the undistorted crystal, 3.79 eV higher (its largest move is F's 0.46 Å and its highest filled level lies about 2.4 eV above the valence band)."]}, "run_times": {"this_property": ["The learned potential PET-OMat, relaxations of a supercell with a vacancy (119 atoms, 1 defect position): 7.3 min on 16 vCPUs (AMD EPYC).", "r²SCAN relaxation in a fixed cell, 5 runs (4 k-points): from 23 s (119 atoms, spin-polarised, 2 steps) to 3.5 min (119 atoms, spin-polarised, 10 steps) on 16 vCPUs (AMD EPYC), summing to 6.9 min.", "r²SCAN single point, 7 runs: from 23 s (119 atoms, 4 k-points, spin-polarised) to 86 s (119 atoms, 2×2×2 k-mesh, spin-polarised) on 16 vCPUs, summing to 5.4 min.", "r²SCAN single point, 2 runs (60 atoms): 23 s (2×2×2 k-mesh) and 24 s (16 k-points) on 4 vCPUs (AMD EPYC).", "Together these used 5.3 vCPU-hours.", "Its runs, timed or not, include those on the perfect crystal, but not any shared ones behind its element's energy."]}}